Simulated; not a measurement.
{"formula": "MnCO3", "space_group": "R-3c", "property": "the elastic constants, and the bulk, shear and Young's moduli", "method": {"name": "small strains, starting from the crystal as relaxed in r²SCAN+D4", "program": "our DFT code", "run_in": "r²SCAN+D4", "as_run": ["Our DFT code strained the relaxed crystal, in r²SCAN+D4."], "by_quantity": ["bulk modulus: r²SCAN+D4, Hill's mean"], "in_general": "The cell is strained slightly along each independent direction, its atoms are relaxed, and the elastic constants are read from the stresses, in the ground state's own method and magnetic order. The moduli are Hill's means for a dense polycrystal at 0 K. They say how a perfect crystal gives at first, and nothing of when it yields or breaks. Our DFT code, VASP or ABINIT gives the forces and stresses, and our own scripts fit the constants to them. Outside our DFT code they also relax the atoms, and they correct VASP's stress for its cutoff."}, "notes": ["Our DFT code strained the relaxed crystal, in r²SCAN+D4."], "values": {"bulk_modulus_in_GPa": 112, "shear_modulus_in_GPa": 48, "Young's_modulus_in_GPa": 126}, "structure": {"cell": {"a": 4.763, "c": 15.492}, "sites": [["Mn", "6b", 0, 0, 0], ["C", "6a", 0, 0, 0.25], ["O", "18e", 0.2699, 0, 0.25]], "relaxed_in": "r²SCAN+D4", "starting_structure": "a measured one from the Crystallography Open Database"}, "notes_on_the_results": {"notes": ["Elastic constants in GPa (atoms relaxed under strains of about 1%, x along a and y in the plane of a and b): C₁₁ = 220, C₁₂ = 93.7, C₁₃ = 75.8, C₃₃ = 128, C₄₄ = 43.5, C₁₄ = 18.2.", "A polycrystal, by Hill's mean: bulk modulus 112 GPa, shear modulus 47.8 GPa, Young's modulus 126 GPa, Poisson's ratio 0.31.", "A scan of these strained cells with the program dftd4 found no sharp step in D4."]}, "run_times": {"this_calculation": ["Our DFT code, r²SCAN+D4 relaxation in a fixed cell for the elastic constants, 5 runs (10 atoms, 196 k-points, spin-polarised): from 13 s (3 steps) to 66 s (6 steps) on 16 vCPUs, summing to 3.0 min.", "dftd4, D4 dispersion coefficients under strain (10 atoms): 1 s on 4 vCPUs (AMD EPYC).", "Together these used 49 vCPU-minutes."]}}